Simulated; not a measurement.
{"formula": "Ru2MnGa", "space_group": "P4/mmm", "property": "orbital make-up of the electronic states", "method": {"name": "r²SCAN, with Löwdin's projections of the states", "program": "our DFT code", "known_error": "In our tests on 61 crystals, our DFT code and VASP agreed within 0.05 eV on a centre and 1 point on a share nine times in ten, but another choice of orbitals often changes a share by 10 to 60% of itself, and typically moves a centre by 0.1 eV, or by 0.3 for an early metal's d and 0.7 for a metal's p."}, "notes": ["Our DFT code projects the states on free atoms' orbitals, made orthogonal by Löwdin's method, and our own script averages over energy, so counts and shares are approximate.", "A shell's centre is the mean energy of the middle 80% of its filled states, over all its element's atoms, and its marks are the means around their 10% and 90% points. Its count includes its share of the bonds, so a formally empty shell has one too.", "Energies are from the Fermi level, and states are counted down to −12 eV, or −17 for Ga 4s and Ga 4p. A shell may have gaps between its marks, so its centre is a mean and needn't be a level. Weight in a distant band can pull a mark far out, and the centre too.", "Densities of states are of both spins, and are converged to about 5%, except beside narrow peaks and in dips. Those at the Fermi level are averaged over about 0.1 eV, so beside a steep edge they take in its tail.", "The rest of the states lies in shells that aren't named, such as most elements' outer s, or in no orbital, as between the atoms. Most metals' empty p shells aren't projected on, so their neighbours' counts and shares take in part of that weight.", "The remaining notes are on the crystal's structure and ground state.", "r²SCAN can give a metal moments that are too large, or that the real one lacks, and can choose the wrong order."], "values": {"filled_shells": {"Ru 4d": {"electrons_per_atom": 7.4, "centre_eV": -2.58, "lower_mark_eV": -5.0, "upper_mark_eV": -0.8}, "Mn 3d": {"electrons_per_atom": 5.5, "centre_eV": -2.84, "lower_mark_eV": -4.7, "upper_mark_eV": -1.0}, "Ga 4s": {"electrons_per_atom": 1.0, "centre_eV": -7.49, "lower_mark_eV": -9.7, "upper_mark_eV": -3.0}, "Ga 4p": {"electrons_per_atom": 2.2, "centre_eV": -3.99, "lower_mark_eV": -7.6, "upper_mark_eV": -1.1}}, "states_at_the_fermi_level_per_eV_per_atom": 0.5, "mean_states_per_eV_per_atom_in_ranges_from_the_fermi_level": {"−1.5 to 0 eV": 1.01, "−0.3 to 0 eV": 0.49, "0 to 0.3 eV": 0.55, "0 to 1.5 eV": 0.56}, "shares_at_the_fermi_level_percent": {"Ru 4d": 73, "Mn 3d": 18, "Ga 4p": 5, "the rest": 4}, "states_at_the_fermi_level_per_eV_per_atom_of_its_element": {"Ru 4d": 0.72, "Mn 3d": 0.35, "Ga 4s": 0.005, "Ga 4p": 0.097}}, "structure": {"cell": {"a": 2.988, "c": 5.973}, "sites": [["Ru", "2g", 0, 0, 0.2475], ["Mn", "1c", 0.5, 0.5, 0], ["Ga", "1d", 0.5, 0.5, 0.5]], "relaxed_in": "r²SCAN", "starting_structure": "a calculated one from the Open Quantum Materials Database"}, "ground_state": {"method": "r²SCAN", "program": "our DFT code", "energy_above_hull_meV_per_atom": 57, "magnetic_order": "antiferromagnetic"}, "notes_on_the_results": {"notes": ["Within 1.5 eV of the Fermi level the density of states, per eV and atom and averaged over about 0.1 eV, is highest (1.76) at −0.95 eV. Within 1.5 eV of the Fermi level it is lowest (0.36) at −0.40 eV.", "The remaining notes are on the crystal's structure and ground state.", "The crystal lies 57 meV per atom above another structure of this formula, one from the Materials Project in space group Fm-3m."]}, "run_times": {"this_property": ["Our DFT code, r²SCAN single point with density of states (8 atoms, 432 k-points, 2,904-point k-mesh for the density of states, spin-polarised): 18 s on 16 vCPUs (Intel Xeon)."]}}